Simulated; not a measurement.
{"formula": "TlAgIn2Cl8", "space_group": "R-3", "property": "Bader charges", "method": {"name": "r²SCAN+rVV10, with Bader's analysis of the density", "program": "our DFT code", "known_error": "In our tests on over 100 crystals, our DFT code's and VASP's mean charges of an element differed by 0.01 e in the median, and by about 0.3 e at most, in perchlorates, where our DFT code's match a calculation with all the electrons."}, "notes": ["A Bader charge is not an oxidation state: in a salt it's usually smaller, and in an alloy it also counts how the atoms share the space.", "Our own script averages the atoms' charges, and gives any maximum of the density on a bond between two like atoms of a non-metal or metalloid to those atoms.", "The values leave out spin–orbit coupling.", "The remaining notes are on the crystal's structure and ground state.", "r²SCAN+rVV10 puts Cu's and Ag's filled d levels too high, so such a compound's gap is typically 1 to 2 eV too narrow, and can close."], "values": {"mean_charges_e": {"Tl": 0.82, "Ag": 0.65, "In": 1.66, "Cl": -0.6}, "mean_basin_volumes_Å3": {"Tl": 33.8, "Ag": 19.1, "In": 17.1, "Cl": 30.0}}, "structure": {"cell": {"a": 6.502, "c": 26.784}, "sites": [["Tl", "3a", 0, 0, 0], ["Ag", "3b", 0, 0, 0.5], ["In", "6c", 0, 0, 0.2488], ["Cl", "6c", 0, 0, 0.3374], ["Cl", "18f", 0.0043, 0.3072, 0.109]], "relaxed_in": "r²SCAN+rVV10", "starting_structure": "a calculated one from the Alexandria database"}, "ground_state": {"method": "r²SCAN+rVV10", "program": "our DFT code", "energy_above_hull_meV_per_atom": 64, "magnetic_order": "none"}, "run_times": {"this_property": ["Our DFT code, r²SCAN+rVV10 single point with Bader charges (12 atoms, 196 k-points): 10 s on 16 vCPUs (Intel Xeon)."]}}